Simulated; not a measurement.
{"formula": "C18H17FO2S", "space_group": "P-1", "property": "refractive index and optical absorption", "method": {"name": "r²SCAN+rVV10 by independent particles, moved to HSE06's gap, without excitons, local fields, phonons or spin–orbit coupling", "program": "dft", "known_error": "In our tests on three crystals of molecules or rare-gas atoms the refractive index was 6 to 9% too high, partly because their relaxed cells are denser than the measured ones."}, "notes": ["Local fields, which are strong in a molecule or a molecular ion, would lower the index most along its bonds, and can halve the birefringence, though they hardly changed a carbonate's.", "The onsets rest on HSE06's gap, which is too narrow in such crystals, and leave out excitons, which lower a real edge and so take back much of that error, or reverse it. In our two tests, that gap lay 0.3 and 0.4 eV above the measured edge of absorption.", "Coordinates of k are in the reciprocal axes of the conventional cell.", "The remaining notes are on the crystal's structure and ground state.", "In a crystal of molecules, the gap in r²SCAN+rVV10 was typically 35 to 45% narrower than by G₀W₀ in our tests."], "values": {"refractive_index_at_long_wavelengths": 1.79, "electronic_permittivity": 3.2, "refractive_index_at_589_nm": 1.84, "refractive_index_at_589_nm_by_polarisation": {"at 40° from a": 1.71, "at 36° from b": 1.85, "at 35° from c": 1.95}, "birefringence_at_long_wavelengths": 0.213, "birefringence_at_589_nm": 0.243, "abbe_number": 21, "onset_of_direct_absorption_at_1_per_μm_eV": 4.35, "onset_above_band_gap_eV": 0.04, "onset_of_direct_absorption_at_10_per_μm_eV": 4.58, "direct_absorption_at_589_nm_per_μm": 0, "efficiency_of_an_ideal_solar_cell_0.5_μm_thick_by_direct_absorption_percent": 0.0}, "structure": {"cell": {"a": 8.114, "b": 9.013, "c": 10.839, "alpha": 93.39, "beta": 106.18, "gamma": 104.96}, "sites": [["C", "2i", 0.0221, 0.1149, 0.1445], ["C", "2i", 0.0029, 0.9997, 0.7771], ["C", "2i", 0.1165, 0.8269, 0.9194], ["C", "2i", 0.1712, 0.0518, 0.7623], ["C", "2i", 0.2645, 0.3104, 0.4435], ["C", "2i", 0.2444, 0.581, 0.6003], ["C", "2i", 0.2747, 0.3783, 0.1537], ["C", "2i", 0.2696, 0.4617, 0.3919], ["C", "2i", 0.2753, 0.4348, 0.9196], ["C", "2i", 0.2669, 0.5924, 0.4678], ["C", "2i", 0.2811, 0.4786, 0.2663], ["C", "2i", 0.2879, 0.4684, 0.0575], ["C", "2i", 0.2873, 0.7386, 0.4232], ["C", "2i", 0.2835, 0.8831, 0.9022], ["C", "2i", 0.3002, 0.6247, 0.226], ["C", "2i", 0.2899, 0.877, 0.5084], ["C", "2i", 0.3073, 0.7564, 0.3009], ["C", "2i", 0.3129, 0.9972, 0.8234], ["H", "2i", 0.1053, 0.9556, 0.2726], ["H", "2i", 0.0942, 0.7379, 0.9807], ["H", "2i", 0.1301, 0.2486, 0.4452], ["H", "2i", 0.1387, 0.4189, 0.8564], ["H", "2i", 0.1591, 0.8647, 0.5232], ["H", "2i", 0.1366, 0.6284, 0.6102], ["H", "2i", 0.2122, 0.4619, 0.6205], ["H", "2i", 0.3075, 0.2348, 0.3848], ["H", "2i", 0.3121, 0.3295, 0.9019], ["H", "2i", 0.3261, 0.868, 0.2661], ["H", "2i", 0.3251, 0.9833, 0.4665], ["H", "2i", 0.3536, 0.3286, 0.5426], ["H", "2i", 0.363, 0.5312, 0.8912], ["H", "2i", 0.366, 0.6492, 0.676], ["H", "2i", 0.3925, 0.8378, 0.9501], ["H", "2i", 0.3864, 0.8904, 0.6044], ["H", "2i", 0.442, 0.0398, 0.8082], ["O", "2i", 0.3067, 0.6186, 0.1001], ["O", "2i", 0.3623, 0.1176, 0.2153], ["S", "2i", 0.2357, 0.1775, 0.1161], ["F", "2i", 0.1974, 0.1609, 0.6841]], "relaxed_in": "r²SCAN+rVV10", "starting_structure": "a measured one from the Crystallography Open Database"}, "ground_state": {"method": "r²SCAN+rVV10", "program": "dft", "energy_above_hull_meV_per_atom": 199, "magnetic_order": "none"}, "notes_on_the_results": {"notes": ["Every transition is moved up by 0.74 eV, which makes the least direct gap 4.31 eV, as in HSE06. That is also its band gap.", "The transition across r²SCAN+rVV10's least direct gap, at the zone-boundary point k = (−0.5, 0.5, 0.5), is forbidden or nearly so: its Kane energy 2|p|²/m is under 0.01 eV. The first transition at that point whose mean Kane energy is 1 eV or more lies 0.38 eV higher.", "Some polarisation reaches 1 per μm at 4.33 eV, and at 4.56 eV all of them do, a spread of 0.23 eV. The first polarisation lies nearly perpendicular to the ab plane and the last at 32° from a, 76° apart.", "Up to 11 eV, the mean ε₂, smoothed by 0.1 eV, has peaks of 4.7 at 4.8 eV, 5.3 at 5.8 eV and 1.2 at 8.2 eV.", "The remaining notes are on the crystal's structure and ground state.", "Its volume ends 6% smaller than in the measured structure from which it began. The calculation leaves out thermal and zero-point expansion."]}, "run_times": {"this_property": ["HSE06 single point with band energies (78 atoms, 12 k-points, bands at 7 k-points): 34 s on 32 vCPUs (AMD EPYC).", "r²SCAN+rVV10 single point with independent-particle optics (78 atoms, 24 k-points, 295 bands, k·p interpolation between the k-points): 57 s on 16 vCPUs (AMD EPYC).", "r²SCAN+rVV10 single point with independent-particle optics (78 atoms, 24 k-points, 1 k-point for the optics, 115 empty bands): 43 s on 16 vCPUs (AMD EPYC).", "Together these used 45 vCPU-minutes."]}}